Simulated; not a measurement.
{"formula": "FePd6Zn5", "space_group": "C2/m", "property": "plasma frequency and Fermi velocity", "method": {"name": "r²SCAN", "program": "The DFT code and BoltzTraP2 26.3.1", "known_error": "In our tests on 28 metals, its plasma frequencies missed the measured ones by 13% in the median and were mostly too high, most of all in the magnets Fe and FeSn, at 1.7 and 2.6 times the measured."}, "notes": ["BoltzTraP2 interpolated the bands from 7646 irreducible k-points. The sums over the Fermi surface are at 300 K, without spin–orbit coupling, averaged over magnetic domains. The plasma frequency is Drude's, unscreened. All electrons are taken to have one mean free path λ, which isn't calculated. Correlations that make electrons heavier are left out.", "These are the figures of the magnetic order that is given, and can change much with that order.", "The remaining notes are on the crystal's structure and ground state.", "r²SCAN puts the magnetic metals Cr, Fe and Co too low in energy beside many of their compounds, so one that has been made can seem unstable, most of all where that element is among its competing phases.", "r²SCAN can give a metal moments that are too large, or that the real one lacks, and can choose the wrong order."], "caution": "Some of these results are doubtful; see the notes after them.", "structure": {"cell": {"a": 13.353, "b": 5.757, "c": 4.424, "beta": 100.55}, "sites": [["Fe", "2a", 0, 0, 0], ["Pd", "4h", 0, 0.2496, 0.5], ["Pd", "8j", 0.1669, 0.2501, 0.1654], ["Zn", "2b", 0, 0.5, 0], ["Zn", "4i", 0.1647, 0, 0.6645], ["Zn", "4i", 0.333, 0, 0.3349]], "relaxed_in": "r²SCAN", "starting_structure": "a calculated one from the Alexandria database"}, "values": {"plasma_frequency_eV": 3.55, "rms_fermi_velocity_1e5_m_per_s": 5.1, "resistivity_times_mean_free_path_1e-16_ohm_m2": 22.4, "lowest_plasma_frequency_eV": 2.62, "highest_plasma_frequency_eV": 4.72, "resistivity_times_mean_free_path_along_best_axis_1e-16_ohm_m2": 13.8, "resistivity_times_mean_free_path_along_worst_axis_1e-16_ohm_m2": 35.0}, "ground_state": {"method": "r²SCAN", "program": "dft", "energy_above_hull_meV_per_atom": 14, "magnetic_order": "antiferromagnetic"}, "notes_on_the_results": {"notes": ["The plasma frequency is 4.72 eV at 15° from the normal to the ab plane, 2.93 at 15° from a and 2.62 along b, with a root mean square of 3.55. On their own k-mesh, these sums have 0.26 states per eV and atom at the Fermi level.", "The resistivity times λ is 13.8 × 10⁻¹⁶ Ω m² at 11° from the normal to the ab plane, 30.5 at 11° from a and 35.0 along b, with a harmonic mean of 22.4.", "These figures aren't quite converged: between the two densest k-meshes that were used, the lowest, the middle and the highest plasma frequency differ by 0.07, 0.10 and 0.17 eV, and their root mean square by 3%."]}, "run_times": {"this_property": ["r²SCAN single point with band energies, 53 runs (24 atoms, 288 k-points, spin-polarised): from 68 s (bands at 273 k-points) to 8.6 min (bands at 259 k-points) on 16 vCPUs, summing to 2.7 h.", "BoltzTraP2, band interpolation and Boltzmann transport, 4 runs (24 atoms, 20 bands): from 4 s (352 irreducible k-points) to 20 s (2,594 irreducible k-points) on 4 vCPUs (AMD EPYC), summing to 34 s.", "BoltzTraP2, band interpolation and Boltzmann transport (24 atoms, 20 bands, 7,646 irreducible k-points): 2.3 min on 32 vCPUs (Intel Xeon).", "Together these used 45 vCPU-hours."]}}